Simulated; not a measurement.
{"formula": "Ba2ZrIrO6", "space_group": "Fm-3m", "property": "orbital make-up of the electronic states", "method": {"name": "r²SCAN, with Löwdin's projections of the states", "program": "our DFT code", "known_error": "In our tests on 61 crystals, our DFT code and VASP agreed within 0.05 eV on a centre and 1 point on a share nine times in ten, but another choice of orbitals often changes a share by 10 to 60% of itself, and typically moves a centre by 0.1 eV, or by 0.3 for an early metal's d and 0.7 for a metal's p."}, "notes": ["Our DFT code projects the states on free atoms' orbitals, made orthogonal by Löwdin's method, and our own script averages over energy, so counts and shares are approximate.", "A shell's centre is the mean energy of the middle 80% of its filled states, over all its element's atoms, and its marks are the means around their 10% and 90% points. Its count includes its share of the bonds, so a formally empty shell has one too.", "What a shell has below the lowest energy that is counted, as in the 2s bands of N, O and F, is left out, so its count can be short.", "Energies are from the Fermi level, and states are counted down to −12 eV, or −17 for Ba 5p. A shell may have gaps between its marks, so its centre is a mean and needn't be a level. Weight in a distant band can pull a mark far out, and the centre too.", "Densities of states are of both spins, and are converged to about 5%, except beside narrow peaks and in dips. Those at the Fermi level are averaged over about 0.1 eV, so beside a steep edge they take in its tail.", "The rest of the states lies in shells that aren't named, such as most elements' outer s, or in no orbital, as between the atoms. Most metals' empty p shells aren't projected on, so their neighbours' counts and shares take in part of that weight.", "The empty d shell of Ba is projected on for the shares, and not for the counts.", "The d shell of Ba is wide enough to take in part of the neighbours' states, so its weight at the Fermi level can be too high.", "These states are calculated without spin–orbit coupling, which would split Ba 5p and Ir 5d.", "The remaining notes are on the crystal's structure and ground state.", "Without a U, r²SCAN can turn an insulating oxide or halide with moments into a metal.", "The magnetic orders were compared without spin–orbit coupling, which is strong on Ir, and can change which is lowest.", "r²SCAN can give a metal moments that are too large, or that the real one lacks, and can choose the wrong order."], "caution": "The crystal's structure or ground state is in some doubt; see the notes after the results.", "values": {"filled_shells": {"Ba 5p": {"electrons_per_atom": 5.9, "centre_eV": -12.03, "lower_mark_eV": -12.3, "upper_mark_eV": -10.6}, "Zr 4d": {"electrons_per_atom": 1.9, "centre_eV": -4.48, "lower_mark_eV": -6.8, "upper_mark_eV": -1.6}, "Ir 5d": {"electrons_per_atom": 6.7, "centre_eV": -3.59, "lower_mark_eV": -6.6, "upper_mark_eV": -0.3}, "O 2p": {"electrons_per_atom": 5.0, "centre_eV": -3.81, "lower_mark_eV": -6.2, "upper_mark_eV": -1.9}}, "states_at_the_fermi_level_per_eV_per_atom": 0.36, "mean_states_per_eV_per_atom_in_ranges_from_the_fermi_level": {"−1.5 to 0 eV": 0.33, "−0.3 to 0 eV": 0.43, "0 to 0.3 eV": 0.29, "0 to 1.5 eV": 0.067}, "shares_at_the_fermi_level_percent": {"Ir 5d": 57, "O 2p": 37, "Ba 5d": 3, "Zr 4d": 1, "the rest": 2}, "states_at_the_fermi_level_per_eV_per_atom_of_its_element": {"Ba 5d": 0.054, "Zr 4d": 0.041, "Ir 5d": 2.04, "O 2p": 0.22}}, "structure": {"cell": {"a": 8.203}, "sites": [["Ba", "8c", 0.25, 0.25, 0.25], ["Zr", "4a", 0, 0, 0], ["Ir", "4b", 0.5, 0.5, 0.5], ["O", "24e", 0.2545, 0, 0]], "relaxed_in": "r²SCAN", "starting_structure": "a calculated one from the Alexandria database"}, "ground_state": {"method": "r²SCAN", "program": "our DFT code", "energy_above_hull_meV_per_atom": 2, "magnetic_order": "ferromagnetic"}, "notes_on_the_results": {"notes": ["Within 1.5 eV of the Fermi level the density of states, per eV and atom and averaged over about 0.1 eV, is highest (0.54) at −0.60 eV. It stays above half of that from −0.93 to +0.23 eV. Within 1.5 eV of the Fermi level it is lowest (0.000) at +1.35 eV.", "The remaining notes are on the crystal's structure and ground state.", "The Ir ions lie on a symmetry axis and, by a rough count from the net moment, may have their d level partly filled. Uniform strains that split it led to no clearly lower state, but no run started from a Jahn–Teller distortion that alternates from ion to ion. So r²SCAN could have missed a gap that needs such a distortion, or an order of the orbitals or charges.", "Spin–orbit coupling takes the ground state's largest spin moment from 0.45 to 0.25 μB."]}, "run_times": {"this_property": ["Our DFT code, r²SCAN single point with density of states, 2 runs (10 atoms, 8×8×8 k-mesh, 14×14×14 k-mesh for the density of states, spin-polarised): 16 s each on 16 vCPUs (AMD EPYC).", "Of these, the runs added for the analysis of the shells (methods run: r²SCAN) used 4.3 vCPU-minutes.", "Of these, the runs added for the analysis of the Fermi level (methods run: r²SCAN) used 4.3 vCPU-minutes.", "A calculation may also rest on runs that weren't added for it."]}}